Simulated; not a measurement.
{"step": "CCHC* → CHC* + C*", "covered_by": "O*, 4 in the cell, or 3.9 a nm²", "face": "Ru(0001)", "about": "Part of a network of reactions for the thermal atomic layer deposition of Ru on itself. The slab was cut from the crystal at rev-vdW-DF2's lattice (a = 2.711, c = 4.276 Å), and is 6.4 Å thick, with its lowest 50% of atoms held. In rev-vdW-DF2's tests of this slab with Cl, CO and an adatom, a finer k-mesh than the energies' moved an energy of adsorption by up to 0.01 eV (0.5%), a wider cell (where the site was the same) by 0.01 eV (0.6%), and more held layers by 0.07 eV (3.3%), where the percentages are of those energies' mean size.", "method": "Plane-wave PAW DFT in our DFT code. rev-vdW-DF2 made the structures and vibrations, from starts that learned potentials proposed, and r²SCAN+rVV10, optB88-vdW and RPBE are single points on those structures. optB88-vdW is close kin to rev-vdW-DF2, so their agreement shows little. RPBE has no dispersion, so it binds large fragments too weakly, to the slab and to each other. A star marks what is adsorbed. Energies are electronic, with no zero-point energy unless they say so. PET-MAD ran with D3 dispersion. The slab is Ru64, with its lowest 32 atoms held, in a cell of 1.02 nm² by 22.5 Å, with a dipole correction. Its k-mesh is 2×2 shifted for structures and 3×3 shifted for energies, which are extrapolated from a Gaussian smearing of 0.2 eV. Each energy had a search for lower electronic states. rev-vdW-DF2's also tested for a magnet, and the other methods have spin only where it found one. In a bond or a structure the slab's atoms are marked (s) and the layer's (l), and z is from the slab's highest atom under the layer alone. Atoms count as bonded within 1.22 times the sum of their covalent radii plus 0.1 Å, and hollows of different stacking aren't told apart. Wavenumbers are with the slab held still, so by the reduced mass the stretch of a bond to one of its atoms is too low, by up to about half where that atom is much the lighter. The layer is held still too, so the stretch of a heavy atom's bond to one of its light atoms can be several times too low. The layer's copies are spectators, and whatever the equation names is added to them. Every structure has that same count, which stay whole on the slab but are arranged anew, and its energy is taken against the layer alone, as its own search arranged it, which needn't be the lowest way. What is added can squeeze the spectators into the rest of a small cell, which can cost more than on a wide face at this coverage. Only a metal atom that is added, bare or in a complex, may bond to spectators, and not if one of its ligands is their like. Any other bond to one counts as another species, and so as another step. Whether such a layer would form, or last at a process's temperature, isn't tested here. Each reactant and product is at its lowest found, in a cell of its own with the whole layer.", "the_layer_alone_in_rev-vdW-DF2": {"copies_by_their_bonds": {"O to 3 Ru": 4}}, "search": "The learned potential PET-MAD began 18 scans and 40 guesses with the bonds half made, tried tops in 112 further arrangements of the spectators, and refined the lowest. DFT tried 3 of its lowest paths, and a lower one may exist. Moves between sites, of the spectators too, are taken to be faster than the step.", "known_errors": ["Against 15 barriers of small molecules on Ru, Rh, Ir and NiAl, derived from measurements (three are those of functionals that match molecular beams, one of them RPBE), the mean absolute error was 0.41 eV (46% of the mean size) in rev-vdW-DF2, 0.50 (55%) in r²SCAN+rVV10, 0.35 (39%) in optB88-vdW and 0.16 (18%) in RPBE. On average rev-vdW-DF2 put the 7 from the gas 0.56 eV (77%) too low, the 5 splittings on the surface 0.29 eV (31%) too low and the 3 recombinations 0.28 eV (22%) too high. In rev-vdW-DF2, 29 differences between them of over 0.2 eV (0.87 on average) were 58% off, and 86% had the right sign. So rev-vdW-DF2 missed our pass mark (0.2 eV and 25%, with differences under 50% off and 85% right in sign). RPBE met it. Trends between faces are barely tested. No measured case had a halogen, a precursor or a large ligand, or was on Mo or a silicide.", "That check is of clean faces. Among spectators only two values were checked, water's binding among O on Ru and CO's barrier to burning among O on Rh (with 0.44 of a layer, against the measured 0.5), and the mean absolute error was 0.18 eV (20% of the mean size) in rev-vdW-DF2, 0.33 (37%) in r²SCAN+rVV10, 0.18 (21%) in optB88-vdW and 0.27 (30%) in RPBE. These are too few for a pass.", "A lower arrangement may exist. A fragment that is no step's reactant has seldom had such a start.", "Of 161 random states and tops on covered faces, a search twice as long from another seed found one lower by over 0.1 eV for 29 (18%), by 1.12 eV at most, and only a higher one for 25. It found one for 1 of the 2 that had none.", "In 14 random cases with no spin in the narrower cells, VASP's r²SCAN+rVV10 gave the saddles' heights over their two ends within 0.008 eV of this program's on average (1.0% of their mean size), and 0.04 eV at worst."], "outcome": "The top is a saddle that was converged on DFT's forces, with a negative curvature along its mode. DFT relaxations from its two sides gave the structures before and after it. Those could stop at 0.05 eV/Å, so either may be a shelf and no true minimum.", "top_above_the_reactants_eV": {"covered": {"rev-vdW-DF2": 1.34, "r²SCAN+rVV10": 1.44, "optB88-vdW": 1.36, "RPBE": 1.34, "range": "0.10 eV, 7% of their mean size (0.10 eV without RPBE)"}, "clean": {"rev-vdW-DF2": 0.91, "r²SCAN+rVV10": 0.86, "optB88-vdW": 0.95, "RPBE": 0.96}}, "top_above_the_products_eV": {"covered": {"rev-vdW-DF2": 0.86, "r²SCAN+rVV10": 1.0, "optB88-vdW": 0.83, "RPBE": 0.83, "range": "0.17 eV, 19% of their mean size (0.17 eV without RPBE)"}, "clean": {"rev-vdW-DF2": 1.23, "r²SCAN+rVV10": 1.34, "optB88-vdW": 1.25, "RPBE": 1.23}}, "reaction_energy_eV": {"covered": {"rev-vdW-DF2": 0.49, "r²SCAN+rVV10": 0.44, "optB88-vdW": 0.53, "RPBE": 0.51, "range": "0.09 eV, 18% of their mean size (0.09 eV without RPBE)", "signs": "agree"}, "clean": {"rev-vdW-DF2": -0.33, "r²SCAN+rVV10": -0.47, "optB88-vdW": -0.3, "RPBE": -0.27}}, "rise_of_the_top_from_the_clean_face_eV": {"rev-vdW-DF2": 1.01, "r²SCAN+rVV10": 1.24, "optB88-vdW": 1.0, "RPBE": 1.0, "range": "0.24 eV, 23% of their mean size (0.24 eV without RPBE)", "signs": "agree"}, "rates": {"about": "By transition-state theory, at kT/h over the highest in free energy of the top and the two sides, with no tunnelling, diffusion or count of equivalent paths. Where two fragments meet, a constant is per site, and is to be multiplied by both coverages. The adsorbate's atoms vibrate harmonically on a rigid slab, with imaginary modes and those under 50 cm⁻¹ raised to that, which understates the entropy of what is loosely bound. They leave out the layer's own vibrations and the entropy of its arrangements.", "°C": [200, 300, 400], "forward": {"rev-vdW-DF2_zero_point_change_to_the_top_eV": -0.1, "rev-vdW-DF2_prefactor_over_the_top_at_300_°C_per_s": "2.1e+13", "log10_rate_constant_per_s": {"rev-vdW-DF2": [0.0, 2.4, 4.1], "r²SCAN+rVV10": [-1.0, 1.6, 3.4], "optB88-vdW": [-0.1, 2.3, 4.0], "RPBE": [0.1, 2.5, 4.2], "range": [1.1, 0.9, 0.8], "range_without_RPBE": [1.0, 0.8, 0.7]}}, "backward": {"rev-vdW-DF2_zero_point_change_to_the_top_eV": -0.02, "rev-vdW-DF2_prefactor_over_the_top_at_300_°C_per_s": "6.7e+12", "log10_rate_constant_per_s": {"rev-vdW-DF2": [3.9, 5.5, 6.6], "r²SCAN+rVV10": [2.4, 4.2, 5.5], "optB88-vdW": [4.2, 5.7, 6.8], "RPBE": [4.1, 5.7, 6.8], "range": [1.8, 1.5, 1.3], "range_without_RPBE": [1.8, 1.5, 1.3]}}}, "in_rev-vdW-DF2": {"apart": {"CCHC*": "C to 3 Ru (×2); C to 1 Ru", "C*": "C to 3 Ru", "CHC*": "C to 3 Ru (×2)"}, "along_the_path": {"before": {"eV_against_the_top_on_the_structures_mesh": -0.99, "parting_C1–C2_Å": 1.46, "bonded": "C to 3 Ru (×2); C to 1 Ru"}, "top": {"eV_against_the_top_on_the_structures_mesh": 0.0, "parting_C1–C2_Å": 2.09, "bonded": "C to 3 Ru (×2); C to 1 Ru"}, "after": {"eV_against_the_top_on_the_structures_mesh": -0.85, "parting_C1–C2_Å": 3.18, "bonded": "C to 3 Ru (×2); C to 2 Ru"}}, "at_the_top": {"bonds_to_the_slab_Å": {"C1–Ru(s)": [1.92, 1.94, 2.03], "C2–Ru(s)": [2.07], "C4–Ru(s)": [2.02, 2.05, 2.19]}, "own_bonds_Å": {"C2–H3": 1.09, "C2–C4": 1.35}, "bader_charge_e": -1.01, "bader_charges_e": {"C1": -0.56, "C2": -0.19, "H3": 0.15, "C4": -0.41}, "work_function_eV": {"the_layer_alone": 5.46, "with_it": 5.4}, "wavenumbers_cm-1": "360i 262 350 385 433 484 488 533 650 889 1328 3163", "to_the_nearest_spectators_Å": ["C4–O(l) 4.53", "C1–O(l) 4.56", "C1–O(l) 4.61"], "structure_Å": "C1 0.00 0.00 1.12; C2 -0.45 1.86 1.96; H3 0.02 1.83 2.94; C4 -1.48 2.42 1.31; Ru(s) -1.36 -0.75 -0.01; Ru(s) 0.08 1.67 -0.03; Ru(s) 1.40 -0.72 0.00; Ru(s) -2.78 1.62 -0.01; Ru(s) -1.35 3.98 -0.01; O(l) -5.34 4.79 1.23; O(l) -3.97 -2.25 1.18; O(l) 4.02 -2.25 1.24"}}, "run_times": ["a search for a fragment's layers with the learned potential PET-MAD (82 atoms): 707 s on 16 vCPUs (AMD EPYC).", "anneals by molecular dynamics, and relaxations with a learned potential, and not DFT (68 atoms): 100 s on one shared H100.", "relaxations with a learned potential, and not DFT (68 atoms): 1 s on one shared H100.", "rev-vdW-DF2 relaxation of a slab in our DFT code, 4 runs (68 atoms): 27 to 46 s each on 16 vCPUs (AMD EPYC).", "rev-vdW-DF2 single point on a slab in our DFT code, with a search for lower electronic states, 3 runs (68 to 72 atoms): 15 to 284 s each on 16 vCPUs (AMD EPYC).", "a search for a fragment's poses with the learned potential PET-MAD (68 atoms): 120 s on 16 vCPUs (AMD EPYC).", "a search for a step's saddles with the learned potential PET-MAD, 2 runs (68 to 72 atoms): 472 to 644 s each on 16 vCPUs (AMD EPYC, Intel Xeon).", "a search for a fragment's poses among spectators with the learned potential PET-MAD (72 atoms): 150 s on 16 vCPUs (AMD EPYC).", "rev-vdW-DF2 search for a saddle and its ends in our DFT code, with the learned potential PET-MAD choosing the steps (72 atoms): 2,041 s on 16 vCPUs (Intel Xeon).", "r²SCAN+rVV10 single point on a slab in our DFT code, with a search for lower electronic states, 2 runs (68 to 72 atoms): 116 to 321 s each on 16 vCPUs (AMD EPYC, Intel Xeon).", "optB88-vdW single point on a slab in our DFT code, with a search for lower electronic states, 2 runs (68 to 72 atoms): 42 to 151 s each on 16 vCPUs (AMD EPYC, Intel Xeon).", "RPBE single point on a slab in our DFT code, with a search for lower electronic states, 2 runs (68 to 72 atoms): 25 to 44 s each on 16 vCPUs (AMD EPYC).", "rev-vdW-DF2 force constants of an adsorbate by finite differences in our DFT code (72 atoms): 427 s on 16 vCPUs (Intel Xeon)."]}